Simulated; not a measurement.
{"formula": "Sr5In2Ga", "space_group": "Pbam", "property": "relaxed structure and formation energy", "method": {"name": "r²SCAN", "program": "dft", "known_error": "On alloys and other crystals with few anions or none in our tests, it missed measured formation enthalpies by 0.05 eV per atom and volumes by 1.5% on average. Its competing phases and elements may have used any of our builds. Put on one zero, their energies agreed within 0.13 meV per atom in nine of ten, but about one magnetic run in fifty ended in another state."}, "notes": ["A learned potential took the relaxation's first steps, and DFT finished it. No distortion of lower symmetry was looked for, except any that an order of spins or orbitals brings, so the crystal may be unstable against one.", "The hull is built from a list of measured and predicted phases of these elements, in the same method. Most of those were relaxed by a learned potential and then loosely by DFT, which in a few left the potential's cell as it was.", "The states at the Fermi level are averaged over about 0.1 eV.", "A label such as Sr1 counts that element's sites, in the structure's order.", "The formation energy is relative to fcc Sr (ferromagnetic in r²SCAN, unlike the real metal; the moments lower that metal by about 8 meV per Sr atom), tetragonal In and α-Ga.", "Our list of phases has no other structure of this formula, so none was compared."], "caution": "Some of these results are doubtful; see the notes after them.", "values": {"formation_energy_eV_per_atom": -0.382, "energy_above_hull_meV_per_atom": 66, "cohesive_energy_eV_per_atom": 2.46, "band_gap_eV": 0.0, "states_at_fermi_level_per_eV_per_atom": 0.52, "unenhanced_sommerfeld_coefficient_mJ_per_K2_per_mol_of_atoms": 1.23, "density_g_per_cm3": 4.17, "volume_Å3_per_atom": 36.68, "magnetic_order": "antiferromagnetic", "kind_of_order_is_decided_in_this_method": false, "net_moment_μB_per_formula_unit": 0.0, "dimensions_of_bonding": 3, "is_polar": false, "nearest_neighbours_Å": {"Sr–Ga": 3.19, "Sr–In": 3.47}, "neighbours": {"Sr1": "4 In at 3.58 Å, 2 Ga at 3.72 Å and 8 Sr (4 at 4.01, 2 at 4.06 and 2 at 4.10 Å)", "Sr2": "1 Ga at 3.19 Å, 4 In (2 at 3.49 and 2 at 3.95 Å) and 8 Sr at 3.84 to 4.10 Å", "Sr3": "2 Ga at 3.38 Å, 4 In at 3.47 to 4.07 Å and 7 Sr at 3.72 to 4.10 Å", "In": "10 Sr at 3.47 to 4.07 Å", "Ga": "8 Sr (2 at 3.19, 4 at 3.38 and 2 at 3.72 Å) [cube]"}, "lowest_mixture_of_other_formulas": [{"formula": "Sr3In2", "space_group": "C2/c", "share_of_atoms": 0.369, "formation_energy_eV_per_atom": -0.484, "structure_is_by_analogy": true}, {"formula": "Sr28In11", "space_group": "Imm2", "share_of_atoms": 0.363, "formation_energy_eV_per_atom": -0.388, "structure_is_from": "the Materials Project"}, {"formula": "Sr8Ga7", "space_group": "P2_13", "share_of_atoms": 0.268, "formation_energy_eV_per_atom": -0.481, "structure_is_from": "the Materials Project"}], "energy_above_that_mixture_meV_per_atom": 66}, "structure": {"cell": {"a": 7.437, "b": 13.995, "c": 5.639}, "sites": [["Sr", "2a", 0, 0, 0], ["Sr", "4g", 0.135, 0.2838, 0], ["Sr", "4h", 0.1653, 0.5996, 0.5], ["In", "4h", 0.1245, 0.8572, 0.5], ["Ga", "2c", 0, 0.5, 0]], "relaxed_in": "r²SCAN", "before_relaxation": {"source": "a calculated one from the Alexandria database", "space_group": "Pbam", "cell": {"a": 7.388, "b": 14.099, "c": 5.658}, "sites": [["Sr", "2a", 0, 0, 0], ["Sr", "4g", 0.1257, 0.2816, 0], ["Sr", "4h", 0.1667, 0.6016, 0.5], ["In", "4h", 0.1381, 0.8619, 0.5], ["Ga", "2c", 0, 0.5, 0]]}}, "notes_on_the_results": {"notes": ["The magnetic order is undecided, since the lowest states are too close to rank with confidence. DFT often gives a metal weak moments that the real one lacks, so this one's may not be real.", "In its magnetic order, a distortion shifts atoms by up to 0.07 Å, which is averaged out in the structure that is given."]}, "run_times": {"relaxation_and_ground_state": ["The learned potential PET-MAD, first guess at the structure, which DFT may not use (16 atoms): 14 s on 4 vCPUs (Intel Xeon).", "r²SCAN single point, 2 runs (16 atoms): 9 s (60 k-points, light settings) and 45 s (16 k-points, spin-polarised) on 4 vCPUs (AMD EPYC).", "r²SCAN single point, 11 runs (spin-polarised, light settings): from 15 s (16 atoms, 60 k-points) to 57 s (32 atoms, 32 k-points) on 16 vCPUs (AMD EPYC), summing to 5.7 min.", "r²SCAN relaxation, 4 runs (spin-polarised): from 40 s (16 atoms, 168 k-points, 2 steps) to 4.4 min (32 atoms, 84 k-points, 5 steps) on 16 vCPUs (AMD EPYC), summing to 8.7 min.", "r²SCAN single point with band energies (32 atoms, 84 k-points, bands at 48 k-points, spin-polarised): 6.5 min on 16 vCPUs (AMD EPYC).", "Together these used 5.7 vCPU-hours."]}}